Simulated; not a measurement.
{"material": "amorphous B₆₆Si₁₆H₉N₉ at 2.393 g/cm³", "family": "covalent amorphous films", "design": {"base": "B", "second": "Si", "second_percent": 16, "third": "N", "third_percent": 9, "fourth": "H", "fourth_percent": 9, "packing": 97}, "nominal_atomic_percent": {"B": 66.0, "H": 9.0, "N": 9.0, "Si": 16.0}, "method": "One cell of this glass, which learned potentials quenched from the melt and DFT then relaxed. One cell's values scatter about the glass's. Springs hindered gas molecules from forming while it was hot, and where there is Si they also hinder any O from bonding to C or H. The density is an input. So fast a quench leaves far more dangling bonds than a real film has, and the composition may really crystallise or unmix. VASP then calculated the cells in r²SCAN+rVV10 at one k-point, without spin. A cell counts as relaxed if no force is over 0.15 eV/Å. A learned potential proposes how the ions follow a strain or a field, and directions in which it slides are pinned. That can leave one cell's modulus a fifth too high. The moduli are Voigt's averages, an upper bound. Neighbours are counted within 0.4 Å of the sum of their covalent radii but not across four-membered rings, and their means are over the atoms other than hydrogen. The mean bond length averages each kind of bond's median, and leaves out bonds to hydrogen. The formation energy is from the elements' crystals and molecules, whose runs had their own cutoff and k-meshes, with no correction. The electrons' responses are plain r²SCAN's. The spectrum is of independent electrons on a finer mesh, with the empty bands raised by HSE06's shift. The index is at 633 nm, from ε∞ in a finite field, with that spectrum's dispersion. A defect's absorption can pull a cell's index below √ε∞.", "check_against_measurements": {"summary": "Against measurements on deposited films, at their measured densities, this method's mean error, and its root-mean-square error in a change, were: Young's modulus 15% high and 31% (9 cases, and 4 with no value); index 31% high and 76% (10 cases, and 7 with no value); dielectric constant κ 4% low and 23% (13 cases, and 1 with no value). Over amorphous materials of all sorts, they were 1% high and 2% for 50 bond lengths, and 1% high and 13% for 53 coordination numbers. The index did no better than predicting no change. No formation energy or thermal conductivity was compared.", "properties": {"Young's modulus": {"bar": "missed, with an error in a change of 31%, against a bar of 22% and 143% for predicting no change", "least_change_taken_as_resolved": "37%"}, "dielectric constant κ": {"bar": "missed, with an error in a change of 23%, against a bar of 15% and 40% for predicting no change", "least_change_taken_as_resolved": "27%"}, "mean bond length": {"bar": "missed, with an error in a change of 2.7% among films, against a bar of 2% and 22% for predicting no change", "least_change_taken_as_resolved": "4%"}, "mean coordination number": {"bar": "missed, with an error in a change of 13% (15% among films), against a bar of 10% and 69% for predicting no change", "least_change_taken_as_resolved": "17%"}}, "failed": {"refractive index": "an error in a change of 76%, against a bar of 3.5% and 18% for predicting no change"}}, "atoms_in_the_cell": {"B": 72, "H": 10, "N": 10, "Si": 17}, "density_g_per_cm3": 2.393, "youngs_modulus_gpa": 236.553, "mean_coordination": 5.141, "mean_bond_length_angstrom": 1.84, "formation_energy_ev_per_atom": 0.019, "pressure_gpa": -1.898, "bulk_modulus_gpa": 137.759, "shear_modulus_gpa": 97.442, "hse06_gap_between_levels_at_gamma_ev": 0.681, "failures": ["It gave no response to a field. Its ε∞ was very uneven or far too large, as a level in the gap can make it, and is left out."], "structure_from_the_learned_potential": {"cubic_cell_side_angstrom": 9.918, "positions_angstrom": {"B": [[7.306, 1.812, 2.134], [5.546, 9.905, 8.756], [9.511, 0.766, 5.462], [1.606, 6.797, 6.02], [5.699, 9.26, 2.548], [7.311, 0.162, 2.904], [9.641, 6.246, 1.409], [9.913, 7.572, 5.78], [5.582, 3.603, 7.24], [1.125, 5.46, 0.759], [3.902, 3.806, 7.75], [0.623, 9.302, 8.101], [2.755, 8.004, 6.506], [4.687, 5.189, 6.884], [7.719, 7.98, 7.709], [6.327, 5.358, 1.134], [2.11, 6.74, 7.656], [7.126, 0.917, 9.176], [5.803, 8.104, 1.247], [2.834, 7.031, 2.459], [8.663, 8.964, 1.564], [2.299, 8.501, 8.117], [7.477, 8.196, 0.527], [1.913, 8.184, 1.418], [8.741, 0.763, 1.752], [8.862, 4.065, 6.127], [2.502, 6.608, 0.784], [9.909, 6.675, 3.12], [3.324, 5.493, 8.082], [9.427, 8.113, 7.424], [3.781, 6.059, 9.74], [6.912, 3.937, 8.34], [1.939, 9.577, 6.714], [1.453, 8.432, 5.435], [6.817, 5.338, 2.726], [7.479, 6.907, 3.292], [4.728, 4.999, 0.847], [0.113, 7.954, 1.842], [7.506, 4.088, 5.157], [2.375, 5.326, 2.009], [8.896, 6.861, 4.506], [0.198, 9.326, 6.281], [4.941, 9.197, 4.282], [8.619, 3.821, 7.864], [7.999, 1.769, 0.53], [2.823, 1.83, 7.677], [0.621, 5.106, 2.49], [6.303, 5.299, 7.526], [2.825, 3.484, 0.761], [4.642, 5.475, 5.148], [7.557, 6.364, 7.011], [5.64, 1.03, 2.079], [3.747, 4.282, 9.457], [8.31, 5.625, 5.572], [2.301, 3.584, 7.148], [5.335, 6.629, 0.511], [5.923, 6.27, 4.065], [3.78, 4.232, 2.056], [1.385, 7.777, 3.071], [0.859, 7.183, 0.366], [7.057, 9.095, 9.017], [1.713, 6.088, 3.413], [7.214, 8.318, 2.279], [6.235, 1.766, 0.66], [0.388, 6.55, 7.233], [6.468, 5.507, 5.697], [7.253, 7.078, 5.034], [8.703, 0.16, 9.9], [9.074, 5.404, 7.152], [7.876, 5.356, 8.408], [0.835, 7.592, 8.607], [6.046, 8.461, 7.744]], "H": [[3.078, 9.915, 1.732], [9.446, 3.332, 8.555], [3.88, 7.969, 6.164], [1.615, 8.648, 4.102], [0.522, 0.17, 2.716], [4.136, 0.12, 4.525], [8.625, 2.722, 0.206], [0.992, 4.729, 9.76], [5.187, 0.698, 7.838], [1.334, 3.672, 7.833]], "N": [[2.79, 1.221, 8.943], [2.054, 3.693, 5.598], [2.609, 1.878, 3.462], [0.26, 3.766, 3.178], [2.653, 1.025, 6.492], [0.478, 1.777, 5.018], [2.528, 9.534, 0.955], [0.231, 0.979, 2.181], [1.733, 2.565, 0.955], [0.14, 0.288, 9.246]], "Si": [[6.142, 2.597, 5.363], [4.561, 7.554, 3.334], [5.136, 4.357, 3.565], [2.624, 5.414, 5.025], [6.323, 8.778, 5.741], [7.639, 3.594, 3.199], [5.848, 3.571, 0.002], [7.316, 2.153, 7.507], [1.484, 1.015, 0.184], [3.563, 9.582, 9.28], [0.288, 3.514, 4.946], [2.212, 1.934, 5.12], [5.105, 6.77, 8.297], [1.141, 2.377, 2.542], [4.159, 2.311, 2.734], [7.956, 6.232, 0.287], [7.534, 0.637, 4.955]]}}, "structure_relaxed_by_dft": {"cubic_cell_side_angstrom": 9.918, "positions_angstrom": {"B": [[7.273, 1.731, 2.05], [5.609, 9.888, 8.842], [9.501, 0.825, 5.531], [1.603, 6.826, 6.046], [5.663, 9.297, 2.679], [7.257, 0.226, 2.892], [9.657, 6.242, 1.352], [0.008, 7.61, 5.796], [5.53, 3.579, 7.108], [1.186, 5.477, 0.711], [3.827, 3.776, 7.737], [0.682, 9.332, 8.083], [2.771, 8.023, 6.52], [4.623, 5.163, 6.873], [7.728, 7.96, 7.677], [6.587, 4.921, 1.383], [2.105, 6.766, 7.687], [7.232, 0.822, 9.082], [5.742, 8.001, 1.583], [2.799, 7.066, 2.462], [8.608, 8.883, 1.556], [2.333, 8.528, 8.125], [7.137, 7.953, 0.611], [1.916, 8.194, 1.402], [8.735, 0.73, 1.641], [8.759, 4.131, 5.914], [2.589, 6.624, 0.78], [9.897, 6.677, 3.083], [3.312, 5.483, 8.15], [9.434, 8.139, 7.448], [4.016, 6.077, 9.862], [6.848, 3.827, 8.252], [1.966, 9.621, 6.719], [1.466, 8.459, 5.436], [6.775, 5.366, 3.109], [7.425, 6.976, 3.426], [4.862, 4.893, 0.939], [0.107, 7.937, 1.78], [7.349, 4.326, 4.819], [2.38, 5.343, 1.995], [8.89, 6.876, 4.511], [0.203, 9.354, 6.294], [5.002, 9.23, 4.392], [8.577, 3.756, 7.679], [7.983, 1.769, 0.452], [3.022, 1.847, 7.688], [0.646, 5.112, 2.414], [6.262, 5.24, 7.472], [2.839, 3.493, 0.756], [4.534, 5.56, 5.207], [7.532, 6.367, 7.02], [5.63, 1.026, 2.071], [3.838, 4.245, 9.496], [8.292, 5.719, 5.563], [2.24, 3.736, 7.084], [5.776, 6.433, 0.863], [5.838, 6.472, 4.269], [3.773, 4.202, 2.086], [1.351, 7.791, 3.055], [0.911, 7.19, 0.332], [7.126, 8.97, 9.113], [1.672, 6.088, 3.381], [7.231, 8.339, 2.402], [6.199, 1.597, 0.554], [0.37, 6.561, 7.246], [6.383, 5.575, 5.713], [7.267, 7.219, 5.148], [8.802, 0.331, 9.792], [9.044, 5.392, 7.117], [7.832, 5.258, 8.374], [0.83, 7.62, 8.612], [6.079, 8.411, 7.833]], "H": [[3.071, 0.027, 1.73], [9.411, 3.233, 8.357], [3.895, 7.941, 6.144], [1.591, 8.683, 4.077], [0.42, 0.179, 2.841], [4.012, 9.861, 4.621], [8.518, 2.797, 0.165], [1.054, 4.731, 9.717], [5.249, 0.616, 7.863], [1.282, 3.565, 7.77]], "N": [[2.947, 1.253, 8.953], [2.027, 3.772, 5.55], [2.603, 1.869, 3.466], [0.261, 3.75, 3.08], [2.689, 1.1, 6.506], [0.471, 1.816, 5.046], [2.546, 9.555, 0.939], [0.166, 0.958, 2.243], [1.755, 2.55, 0.94], [0.23, 0.38, 9.196]], "Si": [[5.992, 2.806, 5.234], [4.579, 7.586, 3.152], [4.939, 4.433, 3.686], [2.542, 5.505, 5.001], [6.355, 8.864, 5.854], [7.648, 3.611, 2.806], [5.867, 3.446, 9.899], [7.44, 2.044, 7.397], [1.602, 1.047, 0.111], [3.633, 9.56, 9.29], [0.271, 3.544, 4.856], [2.196, 1.968, 5.125], [5.049, 6.706, 8.241], [1.138, 2.326, 2.506], [4.174, 2.307, 2.757], [7.943, 6.017, 0.317], [7.454, 0.849, 5.114]]}}, "run_times": ["melt and quenches on learned NEPs in LAMMPS, and an anneal on PET-MAD-S 1.6, 6 runs (103 to 110 atoms): 5,826 to 7,466 s each on 4 vCPUs (AMD EPYC).", "r²SCAN+rVV10 relaxation in VASP, 6 runs (103 to 110 atoms): 401 to 730 s each on 16 vCPUs (AMD EPYC, Intel Xeon).", "r²SCAN response to a field in VASP, 3 runs (103 to 110 atoms): 508 to 668 s each on 16 vCPUs (Intel Xeon).", "r²SCAN+rVV10 force constants in VASP, with no result: 292 s on 16 vCPUs (Intel Xeon).", "r²SCAN+rVV10 elastic constants in VASP, 6 runs (103 to 110 atoms): 691 to 1,158 s each on 16 vCPUs (AMD EPYC, Intel Xeon).", "HSE06 levels in VASP, 4 runs (103 to 110 atoms): 72 to 106 s each on 16 vCPUs (AMD EPYC).", "r²SCAN optical spectrum in VASP, 4 runs (103 to 110 atoms): 269 to 370 s each on 16 vCPUs (AMD EPYC, Intel Xeon).", "r²SCAN+rVV10 force constants in VASP, 2 runs (103 to 110 atoms): 424 to 528 s each on 16 vCPUs (AMD EPYC, Intel Xeon).", "r²SCAN response to a field in VASP, with no result: 1,570 s on 16 vCPUs (Intel Xeon)."]}